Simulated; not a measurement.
{"formula": "BiInSe", "space_group": "Pnma", "property": "relaxed structure and formation energy", "method": {"name": "r²SCAN+rVV10", "program": "our DFT code", "known_error": "On compounds with a large volume per atom in our tests, it missed measured formation enthalpies by 0.06 eV per atom and volumes by 1.7% on average. Its competing phases and elements may have used any of our builds. Put on one zero, their energies agreed within 0.13 meV per atom in nine of ten, but about one magnetic run in fifty ended in another state."}, "notes": ["A learned potential took the relaxation's first steps, and DFT finished it. No distortion of lower symmetry was looked for, except any that an order of spins or orbitals brings, so the crystal may be unstable against one.", "The values with spin–orbit coupling rest on a further run, with no atom moved. All the others leave it out. In our tests on six compounds, our DFT code and VASP differed by 0.01 eV per atom on average in the coupling's effect on the formation energy.", "The hull is built from a list of measured and predicted phases of these elements, in the same method. Most of those were relaxed by a learned potential and then loosely by DFT, which in a few left the potential's cell as it was.", "Without spin–orbit coupling, which lowers free atoms of Tl, Pb, Bi and Po, the cohesive energy is too high.", "The formation energy is relative to rhombohedral Bi, fcc In and trigonal Se.", "Our list of phases has no other structure of this formula, so none was compared.", "Its two gaps alone don't show whether spin–orbit coupling has inverted the bands.", "Without spin–orbit coupling, the gap in r²SCAN+rVV10 of a compound of Pb, Bi or Po can be far wider than the real one, as it is in PbTe and Bi₂Te₃.", "With spin–orbit coupling a gap in r²SCAN+rVV10 is usually too narrow, unless the bands are inverted, so it needn't be nearer the real one than the gap without."], "structure": {"cell": {"a": 17.148, "b": 4.23, "c": 5.072}, "sites": [["Bi", "4c", 0.0339, 0.25, 0.1787], ["In", "4c", 0.1736, 0.25, 0.8631], ["Se", "4c", 0.3196, 0.25, 0.0341]], "relaxed_in": "r²SCAN+rVV10", "before_relaxation": {"source": "a guess, made by putting other elements into another crystal's structure, and relaxing or resizing it with learned potentials", "space_group": "Pnma", "cell": {"a": 17.102, "b": 4.203, "c": 5.269}, "sites": [["Bi", "4c", 0.0343, 0.25, 0.1737], ["In", "4c", 0.1755, 0.25, 0.8715], ["Se", "4c", 0.3213, 0.25, 0.0492]]}}, "values": {"formation_energy_eV_per_atom": -0.453, "energy_above_hull_meV_per_atom": 0, "cohesive_energy_eV_per_atom": 3.08, "band_gap_eV": 0.84, "gap_is_direct": false, "least_direct_gap_eV": 0.96, "density_g_per_cm3": 7.27, "volume_Å3_per_atom": 30.66, "magnetic_order": "none", "formation_energy_with_spin_orbit_eV_per_atom": -0.438, "band_gap_with_spin_orbit_eV": 0.38, "least_direct_gap_with_spin_orbit_eV": 0.48, "dimensions_of_bonding": 3, "is_polar": false, "nearest_neighbours_Å": {"In–Se": 2.65, "Bi–In": 2.88}, "neighbours": {"Bi": "1 In at 2.88 Å and 2 Bi at 3.02 Å", "In": "3 Se (1 at 2.65 and 2 at 2.70 Å) and 1 Bi at 2.88 Å [InSe₃Bi tetrahedron, angles 99 to 127°]", "Se": "3 In (1 at 2.65 and 2 at 2.70 Å) [SeIn₃ trigonal pyramid]"}, "lowest_mixture_of_other_formulas": [{"formula": "InSe", "space_group": "R3m", "share_of_atoms": 0.667, "formation_energy_eV_per_atom": -0.654, "structure_is_from": "the Materials Project"}, {"formula": "Bi", "share_of_atoms": 0.333}], "energy_above_that_mixture_meV_per_atom": -17}, "notes_on_the_results": {"notes": ["Through its 3 Se, In shares corners with 6 In (In–Se–In 103 to 104°). That count leaves out Bi.", "The relaxed crystal is itself among the listed phases, one built by analogy with a form of BiInTe.", "No moments survive from a start with parallel spins.", "The band gap is indirect, from a point near k = (0.33, 0, 0.33) to a point near k = (0, 0, 0.21). At their nearest, the two edges' k-points lie 0.19 Å⁻¹ apart. The least direct gap lies at a point near k = (0.04, 0, 0.21). Here k is in the reciprocal axes of the conventional cell."]}, "run_times": {"relaxation_and_ground_state": ["The learned potential PET-MAD, first guess at the structure, which DFT may not use (12 atoms): 8 s on 4 vCPUs (Intel Xeon).", "Our DFT code, r²SCAN+rVV10 single point, 3 runs (12 atoms): from 12 s (32 k-points) to 21 s (120 k-points) on 4 vCPUs (AMD EPYC), summing to 47 s.", "Our DFT code, r²SCAN+rVV10 relaxation (12 atoms, 24 k-points, 7 steps): 26 s on 4 vCPUs (AMD EPYC).", "Our DFT code, r²SCAN+rVV10 single point with band energies (12 atoms, 60 k-points, bands at 99 k-points): 16 s on 16 vCPUs (AMD EPYC).", "Our DFT code, r²SCAN+rVV10 single point with band energies, 3 runs (12 atoms, 60 k-points): from 17 s (bands at 6 k-points) to 18 s (bands at 17 k-points) on 4 vCPUs (AMD EPYC), summing to 52 s.", "Our DFT code, r²SCAN+rVV10+SOC single point with band energies, 2 runs (12 atoms, 32 k-points): 17 s (with a search for the band edges over many further k-points) and 23 s (bands at 15 k-points) on 16 vCPUs (AMD EPYC).", "Together these used 24 vCPU-minutes."]}}